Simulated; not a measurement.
{"formula": "BaTiO3", "space_group": "P6_3/mmc", "property": "effective masses", "method": {"name": "r²SCAN without spin–orbit coupling or phonons, as the bare bands' conductivity masses, averaged over each edge's carriers at 300 K", "program": "The DFT code and BoltzTraP2 26.3.1", "known_error": "In our tests against HSE06 with spin–orbit coupling, r²SCAN's mean masses were 8% off for the electrons of 12 semiconductors and 13% off for the holes of nine, which were mostly too light."}, "notes": ["A carrier's mass is the harmonic mean over directions.", "The distance to the next band is the least at one k-point, among the states within 0.1 eV of the edge.", "The remaining notes are on the crystal's structure and ground state.", "A crystal with this formula and space group has been made, but this one began from another, predicted structure, and needn't have the same arrangement of atoms.", "The crystal lies 33 meV per atom above another structure of this formula, a measured one (COD 9016624) in space group R3m.", "The gap in r²SCAN is typically 20 to 30% too narrow, by our tests."], "structure": {"cell": {"a": 5.757, "c": 9.467}, "sites": [["Ba", "2a", 0, 0, 0], ["Ba", "2c", "1/3", "2/3", 0.25], ["Ti", "4f", "1/3", "2/3", 0.6113], ["O", "6g", 0.5, 0, 0], ["O", "6h", 0.8149, 0.6298, 0.25]], "relaxed_in": "r²SCAN", "starting_structure": "a calculated one from the Alexandria database"}, "values": {"electron_mass_mₑ": 0.81, "electron_masses_by_direction_mₑ": {"in the ab plane": 0.83, "along c": 0.77}, "electron_density_of_states_mass_mₑ": 0.77, "effective_density_of_conduction_states_at_300_K_per_cm3": 1.7e+19, "conduction_bottom_at": "Γ", "distance_to_the_next_conduction_band_eV": 0.37, "hole_mass_mₑ": 2.0, "hole_masses_by_direction_mₑ": {"in the ab plane": 2.0, "along c": 1.9}, "hole_density_of_states_mass_mₑ": 3.0, "effective_density_of_valence_states_at_300_K_per_cm3": 1.3e+20, "valence_top_at": "Γ", "distance_to_the_next_valence_band_eV": 0.0}, "measured": ["Measured on BaTiO3 (phase not stated): electron mass 10 m_e (smallest effective mass, slightly oxygen-deficient).", "Measured on BaTiO3 (P4mm): electron mass 6.5 m_e (n-type).", "Measured on BaTiO3 (P4mm): electron mass 6.5 m_e."], "ground_state": {"method": "r²SCAN", "program": "dft", "energy_above_hull_meV_per_atom": 33, "magnetic_order": "none"}, "run_times": {"this_property": ["r²SCAN single point with band energies, 2 runs (20 atoms, 48 k-points): 10 s (bands at 24 k-points) and 16 s (bands at 23 k-points) on 4 vCPUs (AMD EPYC).", "r²SCAN single point with band energies, 3 runs (20 atoms, 48 k-points): from 7 s (bands at 60 k-points) to 27 s (bands at 320 k-points) on 16 vCPUs (AMD EPYC), summing to 53 s.", "BoltzTraP2, band interpolation and Boltzmann transport (20 atoms, 9 bands, 87 irreducible k-points): 5 s on 4 vCPUs (AMD EPYC).", "Together these used 16 vCPU-minutes."]}}